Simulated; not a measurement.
{"material": "amorphous Si₀.₈Ga₀.₂O₁.₉ on Ge", "family": "amorphous insulators on silicon, germanium and other cubic channels", "design": {"channel": "Ge", "host": "Si", "guest": "Ga", "share": 0.2, "nitrogen": 0}, "what": "one periodic stack of amorphous Si₀.₈Ga₀.₂O₁.₉ and Ge(001), with two interfaces", "formula": "Ga10Ge88O111Si40", "method": "A stack is periodic, with two abrupt interfaces on Ge(001), and has no native oxide, interlayer, hydrogen or fixed charge. The insulator has just enough extra anions to take the electrons of the faces' cut bonds. The insulator was melted and quenched between the faces by the learned potential PET-MAD, with every mass set to 25 u, under restraints that keep the channel whole, its back bonds free of anions, the anions apart and the film unpolarised. Then r²SCAN relaxed it for up to about eight steps at one k-point, with the channel's inner planes held, and lined up the two sides by the potentials at their atoms. The insulator's edges are medians over 6 cells of the glass alone, which PET-MAD quenched and r²SCAN relaxed. They are from PBE0 with 1/ε∞ of exact exchange, in one snapshot of PET-MAD's zero-point and 300 K vibrations. The channel's edges are HSE06's at r²SCAN's lattice, with the valence edge raised as spin–orbit coupling raises r²SCAN's. The code is our DFT code, but for the channel's lattice and spin–orbit shift and the glass's ε∞, which are VASP's.", "check_against_measurements": {"summary": "This method failed its check, against internal photoemission from one group on 12 channels and photoemission from seven groups on silicon. Between channels, a change in the insulator's conduction edge over the channel's valence edge was 0.68 eV off (root mean square), where 0.5 was allowed and predicting no change gives 0.70. A change of insulator was 0.69 eV off for electrons, against 0.64, and 0.87 for holes, against 0.92. Without silica, both were about twice as far off as predicting no change. Against internal photoemission, the conduction edges of insulators other than silica lay 0.5 eV too low on silicon, on average, and 0.5 eV too high on germanium. Barriers for holes were 0.7 eV too high on average, and Al₂O₃'s and HfO₂'s on silicon 0.9 to 2.3 eV too high. Nine of the alloy channels weren't compared, SiGe among them. The channel's gap, which the barrier for electrons subtracts, is unchecked, as are the density, the permittivity and the bonds.", "properties": {}}, "caveats": ["The potential feels no long-range field, and it sets where the ions near the interface end up, and so the interface's dipole. Melting eight pairs again in r²SCAN moved their mean barriers by up to 0.7 eV, and the standard errors leave that out.", "A stack has a gap if r²SCAN gives it over 0.3 eV at its one k-point. The others are averaged in, and the mean is unsound if they are the majority.", "By our own rule, a cell is partly crystallised if its cations' strongest Bragg peak is over half a perfect crystal's. Glassy ones have 0.15 to 0.4 of it, and some lie between.", "The hybrid's gaps of these glasses can miss those of real films by about 2 eV either way. Silica's is 9.9 eV against a measured 8.9 (Afanas'ev and Stesmans, 2000)."], "this_stack": {"electron_barrier_ev": 3.845, "hole_barrier_ev": 3.755, "r2scan_gap_at_one_k_point_ev": 0.596}, "mean_of_all_stacks": {"electron_barrier_ev": 3.318, "hole_barrier_ev": 4.284, "percent_with_a_gap": 90.0}, "partly_crystallised": false, "strongest_bragg_peak_of_the_cations": 0.197, "mean_atom_of_the_channel_faces": {"bonds_to_insulator_anions": 1.875, "bonds_to_insulator_cations": 0.0, "bonds_along_the_face": 0.125, "share_with_under_four_bonds": 0.062}, "largest_force_left_ev_angstrom": 0.101, "quench_ps": 13.8, "structure_from_learned_potential": {"lattice_angstrom": [[11.361, 0.0, 0.0], [0.0, 11.361, 0.0], [0.0, 0.0, 32.947]], "sites_fractional": [["Ge", 0.0459, 0.0314, 0.4343], ["Ge", 0.2473, 0.2587, 0.4312], ["Ge", 0.977, 0.4797, 0.451], ["Ge", 0.2897, 0.7793, 0.4215], ["Ge", 0.5006, 0.9861, 0.4329], ["Ge", 0.7684, 0.2697, 0.4252], ["Ge", 0.5351, 0.5086, 0.4153], ["Ge", 0.7369, 0.7106, 0.4306], ["Ge", 0.118, 0.3934, 0.3917], ["Ge", 0.389, 0.1363, 0.3914], ["Ge", 0.1352, 0.8868, 0.3862], ["Ge", 0.3858, 0.6274, 0.382], ["Ge", 0.651, 0.3775, 0.3762], ["Ge", 0.8898, 0.1252, 0.3904], ["Ge", 0.6386, 0.871, 0.3902], ["Ge", 0.8932, 0.6136, 0.3908], ["Ge", 0.0079, 0.2546, 0.3464], ["Ge", 0.2611, 0.0118, 0.3452], ["Ge", 0.0036, 0.754, 0.3473], ["Ge", 0.2492, 0.5013, 0.3452], ["Ge", 0.5065, 0.2532, 0.3441], ["Ge", 0.7574, 0.0029, 0.3474], ["Ge", 0.5095, 0.7583, 0.3434], ["Ge", 0.7685, 0.5148, 0.3409], ["Ge", 0.125, 0.125, 0.3017], ["Ge", 0.375, 0.375, 0.3017], ["Ge", 0.125, 0.625, 0.3017], ["Ge", 0.375, 0.875, 0.3017], ["Ge", 0.625, 0.125, 0.3017], ["Ge", 0.875, 0.375, 0.3017], ["Ge", 0.625, 0.625, 0.3017], ["Ge", 0.875, 0.875, 0.3017], ["Ge", 0.0, 0.0, 0.2586], ["Ge", 0.25, 0.25, 0.2586], ["Ge", 0.0, 0.5, 0.2586], ["Ge", 0.25, 0.75, 0.2586], ["Ge", 0.5, 0.0, 0.2586], ["Ge", 0.75, 0.25, 0.2586], ["Ge", 0.5, 0.5, 0.2586], ["Ge", 0.75, 0.75, 0.2586], ["Ge", 0.125, 0.375, 0.2155], ["Ge", 0.375, 0.125, 0.2155], ["Ge", 0.125, 0.875, 0.2155], ["Ge", 0.375, 0.625, 0.2155], ["Ge", 0.625, 0.375, 0.2155], ["Ge", 0.875, 0.125, 0.2155], ["Ge", 0.625, 0.875, 0.2155], ["Ge", 0.875, 0.625, 0.2155], ["Ge", 0.0, 0.25, 0.1724], ["Ge", 0.25, 0.0, 0.1724], ["Ge", 0.0, 0.75, 0.1724], ["Ge", 0.25, 0.5, 0.1724], ["Ge", 0.5, 0.25, 0.1724], ["Ge", 0.75, 0.0, 0.1724], ["Ge", 0.5, 0.75, 0.1724], ["Ge", 0.75, 0.5, 0.1724], ["Ge", 0.125, 0.125, 0.1293], ["Ge", 0.375, 0.375, 0.1293], ["Ge", 0.125, 0.625, 0.1293], ["Ge", 0.375, 0.875, 0.1293], ["Ge", 0.625, 0.125, 0.1293], ["Ge", 0.875, 0.375, 0.1293], ["Ge", 0.625, 0.625, 0.1293], ["Ge", 0.875, 0.875, 0.1293], ["Ge", 0.0092, 0.998, 0.0843], ["Ge", 0.2443, 0.2517, 0.0857], ["Ge", 0.0002, 0.5052, 0.083], ["Ge", 0.2413, 0.7567, 0.0858], ["Ge", 0.5072, 0.9999, 0.0868], ["Ge", 0.7471, 0.2498, 0.0861], ["Ge", 0.5021, 0.5008, 0.0866], ["Ge", 0.7512, 0.7518, 0.0841], ["Ge", 0.126, 0.3802, 0.0397], ["Ge", 0.3742, 0.122, 0.0468], ["Ge", 0.1253, 0.8725, 0.034], ["Ge", 0.3748, 0.6313, 0.048], ["Ge", 0.6232, 0.3757, 0.0429], ["Ge", 0.8763, 0.1253, 0.0459], ["Ge", 0.6329, 0.8812, 0.0405], ["Ge", 0.8763, 0.6345, 0.0374], ["Ge", 0.9665, 0.2763, 0.0029], ["Ge", 0.3182, 0.9611, 0.0001], ["Ge", 0.9642, 0.7562, 0.978], ["Ge", 0.279, 0.4926, 0.0015], ["Ge", 0.4719, 0.2684, 0.0043], ["Ge", 0.7826, 0.9879, 0.9977], ["Ge", 0.4622, 0.7882, 0.0078], ["Ge", 0.7534, 0.4908, 0.9983], ["Ga", 0.701, 0.0974, 0.4995], ["O", 0.2205, 0.8725, 0.7567], ["Si", 0.5106, 0.6967, 0.7205], ["Si", 0.3178, 0.8129, 0.8718], ["O", 0.7623, 0.2771, 0.8258], ["Ga", 0.8802, 0.8294, 0.8889], ["O", 0.7085, 0.7652, 0.6195], ["O", 0.4241, 0.1148, 0.7148], ["Si", 0.7049, 0.8915, 0.5986], ["Si", 0.0077, 0.6749, 0.688], ["O", 0.4894, 0.7227, 0.9606], ["Si", 0.635, 0.3052, 0.6404], ["Si", 0.5472, 0.8011, 0.9237], ["O", 0.5499, 0.005, 0.4857], ["Ga", 0.0533, 0.8333, 0.7688], ["O", 0.0194, 0.8874, 0.8727], ["O", 0.6027, 0.9729, 0.6186], ["O", 0.7518, 0.242, 0.6231], ["O", 0.4627, 0.7158, 0.6739], ["O", 0.8943, 0.7711, 0.5571], ["Si", 0.3497, 0.8344, 0.7767], ["O", 0.4865, 0.5793, 0.856], ["O", 0.2306, 0.7044, 0.4627], ["O", 0.0955, 0.2098, 0.7708], ["Si", 0.1265, 0.9801, 0.524], ["O", 0.9506, 0.5905, 0.7213], ["Ga", 0.3253, 0.1332, 0.5578], ["O", 0.4741, 0.7478, 0.5152], ["Si", 0.9335, 0.6704, 0.8101], ["Ga", 0.6121, 0.2563, 0.8131], ["O", 0.2512, 0.7033, 0.8929], ["O", 0.6659, 0.8776, 0.55], ["O", 0.422, 0.8336, 0.6077], ["O", 0.7221, 0.6062, 0.6758], ["O", 0.2078, 0.0961, 0.526], ["O", 0.5084, 0.1972, 0.9596], ["O", 0.303, 0.3097, 0.4798], ["O", 0.11, 0.7424, 0.958], ["O", 0.5027, 0.3617, 0.8249], ["O", 0.7026, 0.1745, 0.5475], ["Si", 0.1881, 0.1644, 0.8044], ["Ga", 0.924, 0.5745, 0.8998], ["O", 0.3757, 0.3792, 0.9866], ["Si", 0.1687, 0.5758, 0.6216], ["O", 0.9493, 0.2406, 0.8762], ["O", 0.1977, 0.4352, 0.6182], ["O", 0.353, 0.1863, 0.8972], ["O", 0.6852, 0.5273, 0.9523], ["O", 0.983, 0.9706, 0.7639], ["Si", 0.8028, 0.2271, 0.5772], ["O", 0.0772, 0.5563, 0.9079], ["Si", 0.0866, 0.1265, 0.6648], ["Si", 0.0453, 0.2155, 0.9112], ["Si", 0.8083, 0.4884, 0.5616], ["O", 0.8119, 0.9888, 0.492], ["Si", 0.8319, 0.1832, 0.855], ["O", 0.5823, 0.3979, 0.8991], ["O", 0.0733, 0.6226, 0.5875], ["O", 0.0566, 0.7939, 0.7105], ["O", 0.6783, 0.4881, 0.5414], ["O", 0.7436, 0.967, 0.7737], ["O", 0.633, 0.7199, 0.8974], ["O", 0.9573, 0.3714, 0.7436], ["O", 0.5509, 0.2024, 0.656], ["O", 0.4001, 0.7251, 0.7505], ["O", 0.3541, 0.0212, 0.9522], ["O", 0.0447, 0.9721, 0.4836], ["Si", 0.4211, 0.1662, 0.6701], ["Ga", 0.7058, 0.8127, 0.7758], ["Si", 0.9528, 0.0243, 0.5956], ["O", 0.3878, 0.0593, 0.6372], ["Si", 0.8948, 0.4932, 0.752], ["Si", 0.1723, 0.6425, 0.9274], ["O", 0.2181, 0.2663, 0.8371], ["O", 0.744, 0.0766, 0.9576], ["O", 0.8062, 0.5561, 0.6049], ["O", 0.1549, 0.308, 0.9107], ["O", 0.7923, 0.7378, 0.4781], ["Ga", 0.516, 0.8948, 0.5258], ["O", 0.2612, 0.8319, 0.6619], ["O", 0.1345, 0.0499, 0.8269], ["O", 0.738, 0.1425, 0.8881], ["O", 0.0462, 0.9655, 0.5642], ["Si", 0.2701, 0.2936, 0.8818], ["O", 0.4395, 0.0133, 0.5619], ["O", 0.5489, 0.149, 0.7808], ["Si", 0.6844, 0.0245, 0.9137], ["O", 0.6582, 0.3896, 0.6783], ["O", 0.0136, 0.2121, 0.6939], ["O", 0.6243, 0.6064, 0.4433], ["O", 0.0627, 0.6973, 0.5118], ["O", 0.098, 0.0852, 0.9053], ["O", 0.8953, 0.6854, 0.8578], ["Si", 0.4634, 0.9688, 0.6104], ["Si", 0.481, 0.4382, 0.8653], ["O", 0.0064, 0.031, 0.6405], ["O", 0.9078, 0.5511, 0.5345], ["O", 0.3998, 0.5348, 0.4908], ["O", 0.2754, 0.6559, 0.5397], ["O", 0.5439, 0.5559, 0.7221], ["O", 0.9132, 0.713, 0.6533], ["Si", 0.4393, 0.1134, 0.9267], ["Si", 0.4108, 0.6277, 0.5288], ["O", 0.3111, 0.1346, 0.7826], ["Si", 0.7038, 0.4727, 0.9053], ["Ga", 0.1858, 0.9003, 0.7019], ["O", 0.4364, 0.9466, 0.7703], ["O", 0.8279, 0.9582, 0.5995], ["O", 0.4927, 0.352, 0.5263], ["Si", 0.3596, 0.7504, 0.643], ["O", 0.6162, 0.9078, 0.945], ["Si", 0.5552, 0.4396, 0.5599], ["O", 0.6717, 0.1943, 0.4568], ["O", 0.9946, 0.2112, 0.9569], ["O", 0.6274, 0.7332, 0.816], ["Si", 0.984, 0.2335, 0.7416], ["Si", 0.1976, 0.7341, 0.5091], ["O", 0.444, 0.834, 0.8921], ["Si", 0.984, 0.6627, 0.5509], ["O", 0.2595, 0.5654, 0.956], ["O", 0.3343, 0.2782, 0.6623], ["O", 0.1113, 0.6028, 0.6654], ["O", 0.9227, 0.1515, 0.577], ["O", 0.7598, 0.9262, 0.8879], ["O", 0.8804, 0.0765, 0.8268], ["O", 0.858, 0.7537, 0.7804], ["O", 0.2959, 0.6404, 0.6209], ["O", 0.3235, 0.2693, 0.5826], ["O", 0.7549, 0.4831, 0.743], ["O", 0.9172, 0.5327, 0.7984], ["Si", 0.8649, 0.0362, 0.7797], ["O", 0.2448, 0.9303, 0.8805], ["O", 0.9072, 0.9021, 0.9809], ["Si", 0.4183, 0.3936, 0.4866], ["O", 0.5738, 0.3767, 0.6029], ["O", 0.8504, 0.3549, 0.5641], ["O", 0.8718, 0.3929, 0.9895], ["O", 0.6225, 0.7764, 0.7301], ["O", 0.0681, 0.7126, 0.8029], ["O", 0.2181, 0.87, 0.5218], ["O", 0.7069, 0.5477, 0.8625], ["O", 0.8425, 0.4399, 0.9069], ["O", 0.4732, 0.5557, 0.5651], ["O", 0.1422, 0.1502, 0.4443], ["Si", 0.7885, 0.6609, 0.6379], ["Ga", 0.8127, 0.8482, 0.5167], ["Si", 0.2478, 0.3029, 0.6234], ["O", 0.3316, 0.7966, 0.8231], ["O", 0.8633, 0.3676, 0.4517], ["Si", 0.1181, 0.9869, 0.8709], ["O", 0.8859, 0.7133, 0.9329], ["O", 0.1792, 0.0542, 0.6915], ["O", 0.4882, 0.3838, 0.4439], ["O", 0.8681, 0.1586, 0.7529], ["Si", 0.6681, 0.5075, 0.7053], ["O", 0.3493, 0.4116, 0.8823], ["Si", 0.4326, 0.0888, 0.7635], ["O", 0.5447, 0.0603, 0.9001], ["O", 0.1429, 0.2075, 0.6284], ["O", 0.3853, 0.8846, 0.4444], ["Si", 0.6113, 0.6524, 0.8545]]}, "structure_after_r2scan": {"lattice_angstrom": [[11.361, 0.0, 0.0], [0.0, 11.361, 0.0], [0.0, 0.0, 32.947]], "sites_fractional": [["Ge", 0.0375, 0.0249, 0.4342], ["Ge", 0.2322, 0.2528, 0.4305], ["Ge", 0.9595, 0.466, 0.4611], ["Ge", 0.2754, 0.7715, 0.4248], ["Ge", 0.486, 0.9782, 0.4346], ["Ge", 0.7572, 0.2588, 0.4284], ["Ge", 0.5278, 0.5012, 0.4189], ["Ge", 0.7324, 0.7024, 0.4325], ["Ge", 0.1066, 0.3947, 0.3902], ["Ge", 0.3818, 0.1333, 0.391], ["Ge", 0.1289, 0.8808, 0.3868], ["Ge", 0.3786, 0.6219, 0.3858], ["Ge", 0.6441, 0.372, 0.379], ["Ge", 0.8837, 0.1229, 0.3913], ["Ge", 0.6322, 0.8668, 0.391], ["Ge", 0.8954, 0.6039, 0.3912], ["Ge", 0.0026, 0.2519, 0.3465], ["Ge", 0.2559, 0.0071, 0.3458], ["Ge", 0.9988, 0.7493, 0.3468], ["Ge", 0.2463, 0.4984, 0.3454], ["Ge", 0.5025, 0.2499, 0.3443], ["Ge", 0.7536, 0.9995, 0.3477], ["Ge", 0.5031, 0.7516, 0.3452], ["Ge", 0.7633, 0.5089, 0.3427], ["Ge", 0.125, 0.125, 0.3017], ["Ge", 0.375, 0.375, 0.3017], ["Ge", 0.125, 0.625, 0.3017], ["Ge", 0.375, 0.875, 0.3017], ["Ge", 0.625, 0.125, 0.3017], ["Ge", 0.875, 0.375, 0.3017], ["Ge", 0.625, 0.625, 0.3017], ["Ge", 0.875, 0.875, 0.3017], ["Ge", 0.0, 0.0, 0.2586], ["Ge", 0.25, 0.25, 0.2586], ["Ge", 0.0, 0.5, 0.2586], ["Ge", 0.25, 0.75, 0.2586], ["Ge", 0.5, 0.0, 0.2586], ["Ge", 0.75, 0.25, 0.2586], ["Ge", 0.5, 0.5, 0.2586], ["Ge", 0.75, 0.75, 0.2586], ["Ge", 0.125, 0.375, 0.2155], ["Ge", 0.375, 0.125, 0.2155], ["Ge", 0.125, 0.875, 0.2155], ["Ge", 0.375, 0.625, 0.2155], ["Ge", 0.625, 0.375, 0.2155], ["Ge", 0.875, 0.125, 0.2155], ["Ge", 0.625, 0.875, 0.2155], ["Ge", 0.875, 0.625, 0.2155], ["Ge", 0.0, 0.25, 0.1724], ["Ge", 0.25, 0.0, 0.1724], ["Ge", 0.0, 0.75, 0.1724], ["Ge", 0.25, 0.5, 0.1724], ["Ge", 0.5, 0.25, 0.1724], ["Ge", 0.75, 0.0, 0.1724], ["Ge", 0.5, 0.75, 0.1724], ["Ge", 0.75, 0.5, 0.1724], ["Ge", 0.125, 0.125, 0.1293], ["Ge", 0.375, 0.375, 0.1293], ["Ge", 0.125, 0.625, 0.1293], ["Ge", 0.375, 0.875, 0.1293], ["Ge", 0.625, 0.125, 0.1293], ["Ge", 0.875, 0.375, 0.1293], ["Ge", 0.625, 0.625, 0.1293], ["Ge", 0.875, 0.875, 0.1293], ["Ge", 0.9994, 0.0057, 0.0847], ["Ge", 0.2399, 0.2531, 0.0858], ["Ge", 0.995, 0.5042, 0.0831], ["Ge", 0.2415, 0.7562, 0.0869], ["Ge", 0.504, 0.0003, 0.0874], ["Ge", 0.7443, 0.2505, 0.0866], ["Ge", 0.5004, 0.4994, 0.0872], ["Ge", 0.7473, 0.7515, 0.0857], ["Ge", 0.1162, 0.3753, 0.0391], ["Ge", 0.3639, 0.1153, 0.048], ["Ge", 0.1469, 0.9029, 0.0397], ["Ge", 0.3688, 0.6255, 0.0489], ["Ge", 0.6108, 0.3652, 0.0427], ["Ge", 0.8678, 0.1276, 0.0439], ["Ge", 0.626, 0.8764, 0.0423], ["Ge", 0.8578, 0.6249, 0.0388], ["Ge", 0.9565, 0.2764, 0.0001], ["Ge", 0.3268, 0.9513, 0.9989], ["Ge", 0.9326, 0.7396, 0.9798], ["Ge", 0.2692, 0.488, 0.0041], ["Ge", 0.4578, 0.2607, 0.0029], ["Ge", 0.7739, 0.9807, 0.001], ["Ge", 0.4636, 0.7749, 0.009], ["Ge", 0.7367, 0.4819, 0.9992], ["Ga", 0.6783, 0.0838, 0.5035], ["O", 0.1818, 0.8443, 0.7598], ["Si", 0.474, 0.6756, 0.7232], ["Si", 0.2774, 0.7988, 0.8754], ["O", 0.7239, 0.2558, 0.8255], ["Ga", 0.8553, 0.8089, 0.8861], ["O", 0.6656, 0.7253, 0.6205], ["O", 0.4023, 0.0731, 0.7117], ["Si", 0.6649, 0.8549, 0.6018], ["Si", 0.9634, 0.6482, 0.6912], ["O", 0.4774, 0.7053, 0.9621], ["Si", 0.5853, 0.287, 0.6424], ["Si", 0.5176, 0.789, 0.9237], ["O", 0.5313, 0.9958, 0.4876], ["Ga", 0.0138, 0.8037, 0.7721], ["O", 0.9889, 0.8661, 0.8644], ["O", 0.5594, 0.9323, 0.622], ["O", 0.7105, 0.2384, 0.6268], ["O", 0.4241, 0.6921, 0.6768], ["O", 0.8612, 0.739, 0.5614], ["Si", 0.3117, 0.8136, 0.7801], ["O", 0.4531, 0.5632, 0.8579], ["O", 0.2008, 0.703, 0.4647], ["O", 0.0565, 0.1935, 0.7711], ["Si", 0.0859, 0.9676, 0.5272], ["O", 0.9023, 0.566, 0.7243], ["Ga", 0.2883, 0.1032, 0.5682], ["O", 0.4441, 0.739, 0.5125], ["Si", 0.8992, 0.6366, 0.8112], ["Ga", 0.5751, 0.2365, 0.8118], ["O", 0.2044, 0.692, 0.896], ["O", 0.6337, 0.8481, 0.5526], ["O", 0.3745, 0.7988, 0.609], ["O", 0.6783, 0.5596, 0.6748], ["O", 0.1657, 0.0809, 0.5366], ["O", 0.4884, 0.1925, 0.9571], ["O", 0.2841, 0.3054, 0.4782], ["O", 0.0842, 0.7307, 0.9666], ["O", 0.4729, 0.3455, 0.8264], ["O", 0.6638, 0.1534, 0.5528], ["Si", 0.1586, 0.1492, 0.8011], ["Ga", 0.8976, 0.5547, 0.9039], ["O", 0.3637, 0.375, 0.9876], ["Si", 0.1282, 0.5434, 0.6263], ["O", 0.9201, 0.236, 0.8718], ["O", 0.1505, 0.4017, 0.6244], ["O", 0.3318, 0.1697, 0.8937], ["O", 0.661, 0.5157, 0.9538], ["O", 0.9495, 0.9439, 0.7671], ["Si", 0.7639, 0.2065, 0.5824], ["O", 0.0443, 0.5381, 0.9218], ["Si", 0.0533, 0.0907, 0.6661], ["Si", 0.0103, 0.2014, 0.9076], ["Si", 0.7822, 0.46, 0.5632], ["O", 0.7867, 0.9715, 0.5005], ["Si", 0.802, 0.169, 0.8544], ["O", 0.5514, 0.3859, 0.901], ["O", 0.0409, 0.5915, 0.5903], ["O", 0.0143, 0.766, 0.7136], ["O", 0.6509, 0.4665, 0.5446], ["O", 0.7098, 0.9434, 0.7764], ["O", 0.6001, 0.7147, 0.8945], ["O", 0.9139, 0.345, 0.7407], ["O", 0.5024, 0.1741, 0.6479], ["O", 0.3672, 0.7065, 0.7543], ["O", 0.3349, 0.0196, 0.9519], ["O", 0.0186, 0.9706, 0.4837], ["Si", 0.3814, 0.133, 0.6688], ["Ga", 0.6723, 0.7894, 0.7758], ["Si", 0.9097, 0.9919, 0.5997], ["O", 0.3415, 0.0287, 0.6344], ["Si", 0.8496, 0.4632, 0.753], ["Si", 0.1429, 0.6315, 0.9345], ["O", 0.1967, 0.2499, 0.8335], ["O", 0.7257, 0.0553, 0.959], ["O", 0.7851, 0.5257, 0.6067], ["O", 0.1288, 0.2814, 0.9077], ["O", 0.7918, 0.7277, 0.4792], ["Ga", 0.4906, 0.8826, 0.5257], ["O", 0.218, 0.7969, 0.6647], ["O", 0.1138, 0.0344, 0.8256], ["O", 0.7224, 0.128, 0.8914], ["O", 0.9919, 0.9414, 0.5632], ["Si", 0.2441, 0.2744, 0.8789], ["O", 0.4048, 0.9819, 0.5632], ["O", 0.5104, 0.1313, 0.7795], ["Si", 0.6642, 0.0086, 0.9147], ["O", 0.5902, 0.3519, 0.6856], ["O", 0.9793, 0.1797, 0.6937], ["O", 0.6183, 0.6016, 0.4453], ["O", 0.0349, 0.6748, 0.5154], ["O", 0.0436, 0.0642, 0.9027], ["O", 0.873, 0.6567, 0.86], ["Si", 0.422, 0.9311, 0.6109], ["Si", 0.4502, 0.4221, 0.8666], ["O", 0.9757, 0.9905, 0.6428], ["O", 0.8817, 0.5224, 0.5352], ["O", 0.3718, 0.5271, 0.4917], ["O", 0.2496, 0.6483, 0.5419], ["O", 0.5022, 0.5345, 0.7262], ["O", 0.8665, 0.6865, 0.6576], ["Si", 0.4215, 0.1063, 0.9244], ["Si", 0.3837, 0.621, 0.5292], ["O", 0.2737, 0.1217, 0.7745], ["Si", 0.6736, 0.4595, 0.9066], ["Ga", 0.1451, 0.868, 0.7048], ["O", 0.3961, 0.9276, 0.7743], ["O", 0.7875, 0.9219, 0.6058], ["O", 0.4584, 0.3454, 0.5305], ["Si", 0.3181, 0.7174, 0.646], ["O", 0.5862, 0.8962, 0.9447], ["Si", 0.5233, 0.432, 0.5633], ["O", 0.6631, 0.1792, 0.4595], ["O", 0.9594, 0.2088, 0.9534], ["O", 0.5873, 0.7108, 0.8142], ["Si", 0.9464, 0.208, 0.7406], ["Si", 0.1666, 0.7228, 0.5118], ["O", 0.4007, 0.8183, 0.898], ["Si", 0.9547, 0.6353, 0.5536], ["O", 0.2453, 0.5651, 0.9596], ["O", 0.2896, 0.2427, 0.6673], ["O", 0.0664, 0.5748, 0.669], ["O", 0.877, 0.1236, 0.587], ["O", 0.7385, 0.9089, 0.8894], ["O", 0.8496, 0.0596, 0.8274], ["O", 0.823, 0.7286, 0.7849], ["O", 0.2584, 0.6018, 0.6258], ["O", 0.291, 0.2476, 0.5878], ["O", 0.7095, 0.4508, 0.7451], ["O", 0.8725, 0.5005, 0.7998], ["Si", 0.8316, 0.0126, 0.7811], ["O", 0.206, 0.9177, 0.8839], ["O", 0.9012, 0.8896, 0.9899], ["Si", 0.3978, 0.3871, 0.4885], ["O", 0.5332, 0.3751, 0.6077], ["O", 0.8218, 0.3256, 0.5647], ["O", 0.8698, 0.4028, 0.992], ["O", 0.5904, 0.7522, 0.7299], ["O", 0.0337, 0.6731, 0.8015], ["O", 0.1778, 0.8582, 0.5254], ["O", 0.6748, 0.5355, 0.8643], ["O", 0.8113, 0.4224, 0.908], ["O", 0.4504, 0.5545, 0.5658], ["O", 0.138, 0.1389, 0.4456], ["Si", 0.7491, 0.6252, 0.6399], ["Ga", 0.7874, 0.8275, 0.5221], ["Si", 0.208, 0.2725, 0.6273], ["O", 0.2946, 0.7792, 0.8271], ["O", 0.8473, 0.3592, 0.4562], ["Si", 0.0824, 0.971, 0.8683], ["O", 0.8596, 0.704, 0.9337], ["O", 0.1465, 0.022, 0.6937], ["O", 0.4844, 0.3793, 0.4496], ["O", 0.8327, 0.1312, 0.7527], ["Si", 0.6194, 0.4749, 0.7083], ["O", 0.3183, 0.3947, 0.883], ["Si", 0.3977, 0.0657, 0.7615], ["O", 0.5264, 0.049, 0.8989], ["O", 0.1096, 0.1689, 0.6289], ["O", 0.3679, 0.8819, 0.4464], ["Si", 0.5767, 0.6362, 0.8542]]}, "definitions": "The barrier for holes is the channel's valence edge less the insulator's, and that for electrons is the insulator's conduction edge less the channel's. By our own rule, the glass's valence edge passes over one filled level for every 20 anions, which in oxides usually puts it 0.2 to 0.7 eV under the highest, and with nitrogen can put it further. Its conduction edge passes over up to as many empty levels that are spread over fewer than ten atoms.", "run_times": ["r²SCAN and HSE06 on the channel's crystal in our DFT code (8 atoms): 44 s on 16 vCPUs (Intel Xeon).", "melt, quench and vibrations of the glass with PET-MAD, 6 runs (116 atoms): 928 to 2,333 s each on 4 vCPUs (AMD EPYC, Intel Xeon).", "r²SCAN relaxation of the glass in our DFT code, 6 runs (116 atoms): 116 to 770 s each on 16 vCPUs (AMD EPYC, Intel Xeon).", "levels of the glass in our DFT code, once with HSE06 and twice with dielectric-dependent PBE0, 6 runs (116 atoms): 387 to 1,150 s each on 16 vCPUs (AMD EPYC, Intel Xeon).", "melt and quench of the insulator on the channel with PET-MAD, 10 runs (249 atoms): 586 to 1,186 s each on 16 vCPUs (Intel Xeon).", "r²SCAN relaxation of the stack in our DFT code, 10 runs (249 atoms): 223 to 527 s each on 16 vCPUs (AMD EPYC, Intel Xeon)."]}